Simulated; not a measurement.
{"formula": "LiEu4Ti3O12", "space_group": "P-1", "property": "electric field gradients and quadrupole couplings", "method": {"name": "r²SCAN", "program": "dft", "known_error": "In our tests on 74 crystals, none a known magnet or with a U, 83 quadrupole couplings lay typically 10% from the measured ones, but small ones can be far off, and in four salts with nearly degenerate d orbitals Fe's Mössbauer splittings were mostly 1.6 to 3 times too large."}, "notes": ["The gradients are for atoms at rest. Vzz is the tensor's principal value of largest size. A coupling is the size of eQVzz/h, for the isotope's tabulated quadrupole moment Q (Stone, IAEA, INDC(NDS)-0833, 2021). A site's number counts its element's sites in the structure's order.", "Spin–orbit coupling is left out, which can move the gradients at and beside Eu. In our tests it moved some heavy elements' by next to nothing, and Bi's in Bi₂Se₃ by over half.", "The gradients are those of the magnetic state, whose order, uneven filling of the orbitals or slight distortion can give a site a gradient or an asymmetry that the structure's symmetry forbids. Where it makes a site's atoms differ, the largest is given. An NQR line leaves out the hyperfine field of that order, which would split it.", "The remaining notes are on the crystal's structure and ground state.", "r²SCAN can make the volume of a compound of divalent Eu 5% too small. It also binds trivalent Eu too weakly, by about 0.6 eV for each Eu atom beyond its usual error, in our test against measurement.", "r²SCAN can choose the wrong magnetic order in a metal."], "caution": "Some of these results are doubtful; see the notes after them.", "structure": {"cell": {"a": 5.416, "b": 5.551, "c": 7.732, "alpha": 90.39, "beta": 90.53, "gamma": 89.97}, "sites": [["Li", "1a", 0, 0, 0], ["Eu", "2i", 0.0141, 0.4387, 0.2307], ["Eu", "2i", 0.4913, 0.9571, 0.2359], ["Ti", "1b", 0, 0, 0.5], ["Ti", "1e", 0.5, 0.5, 0], ["Ti", "1h", 0.5, 0.5, 0.5], ["O", "2i", 0.0892, 0.9746, 0.7353], ["O", "2i", 0.2129, 0.707, 0.4492], ["O", "2i", 0.2126, 0.6917, 0.0419], ["O", "2i", 0.2927, 0.2118, 0.4528], ["O", "2i", 0.3085, 0.213, 0.0396], ["O", "2i", 0.4157, 0.4819, 0.7448]], "relaxed_in": "r²SCAN", "starting_structure": "a guess, made by putting other elements into another crystal's structure, and relaxing or resizing it with learned potentials"}, "values": {"sites": {"Li": {"Vzz_1e21_V_per_m2": 0.08, "asymmetry": 0.56, "isotope": "7Li", "quadrupole_coupling_size_MHz": 0.078, "highest_NQR_line_MHz": 0.041}, "Eu1": {"Vzz_1e21_V_per_m2": null}, "Eu2": {"Vzz_1e21_V_per_m2": null}, "Ti1": {"Vzz_1e21_V_per_m2": -10.1, "asymmetry": 0.09, "Vzz_axis": "towards a neighbouring O", "isotope": "49Ti", "quadrupole_coupling_size_MHz": 60.3, "highest_NQR_line_MHz": 12.9}, "Ti2": {"Vzz_1e21_V_per_m2": 7.5, "asymmetry": 0.24, "Vzz_axis": "towards a neighbouring O", "isotope": "49Ti", "quadrupole_coupling_size_MHz": 44.8, "highest_NQR_line_MHz": 9.54}, "Ti3": {"Vzz_1e21_V_per_m2": -1.45, "asymmetry": 0.89, "Vzz_axis": "at 25° to its shortest bond (to O)", "isotope": "49Ti", "quadrupole_coupling_size_MHz": 8.68, "highest_NQR_line_MHz": 1.7}, "O1": {"Vzz_1e21_V_per_m2": -1.67, "asymmetry": 0.67, "isotope": "17O", "quadrupole_coupling_size_MHz": 1.04, "highest_NQR_line_MHz": 0.29}, "O2": {"Vzz_1e21_V_per_m2": -2.25, "asymmetry": 0.49, "isotope": "17O", "quadrupole_coupling_size_MHz": 1.39, "highest_NQR_line_MHz": 0.401}, "O3": {"Vzz_1e21_V_per_m2": 2.75, "asymmetry": 0.3, "isotope": "17O", "quadrupole_coupling_size_MHz": 1.7, "highest_NQR_line_MHz": 0.502}, "O4": {"Vzz_1e21_V_per_m2": -1.7, "asymmetry": 0.89, "isotope": "17O", "quadrupole_coupling_size_MHz": 1.05, "highest_NQR_line_MHz": 0.284}, "O5": {"Vzz_1e21_V_per_m2": 2.16, "asymmetry": 0.53, "isotope": "17O", "quadrupole_coupling_size_MHz": 1.34, "highest_NQR_line_MHz": 0.383}, "O6": {"Vzz_1e21_V_per_m2": 1.62, "asymmetry": 0.6, "isotope": "17O", "quadrupole_coupling_size_MHz": 1.0, "highest_NQR_line_MHz": 0.284}}}, "ground_state": {"method": "r²SCAN", "program": "dft", "energy_above_hull_meV_per_atom": 6, "magnetic_order": "ferromagnetic"}, "notes_on_the_results": {"notes": ["In 10²¹ V/m², Vzz comes out as −14.5 (asymmetry 0.12) at Eu1 and −10.5 (asymmetry 0.15) at Eu2. That isn't given as a value, since the f shell isn't half full, and this calculation can't be relied on for which of its orbitals are filled.", "At Li, O1, O2, O3, O4, O5 and O6, a coarser mesh of k-points may change the gradient by up to a quarter, or by 0.04 × 10²¹ V/m² where it is small.", "Where the asymmetry is near 1, Vzz's sign and axis say little.", "The remaining notes are on the crystal's structure and ground state.", "Its Eu has a moment of about 6 μB, which marks it as trivalent, or nearly so. The real trivalent ion has no moment in its ground state, since its orbital moment, which is left out here, cancels its spin. r²SCAN also puts its one empty majority-spin 4f level at or just above the Fermi level, which closes any real gap or makes it far too narrow.", "The ground state's Fermi level lies less than 0.1 eV above a gap of about 0.4 eV, with 1 electron between them for every 20 atoms, and about 0.2 eV below a gap of about 1.0 eV, with 3 holes between them for every 20 atoms. r²SCAN puts europium's filled 4f states too high, which often closes a gap, and then makes its magnetic order unreliable. In that functional the crystal's electrons nearly fill whole bands, so the real one may well be a semiconductor."]}, "run_times": {"this_property": ["r²SCAN single point with electric field gradients, 2 runs (20 atoms, spin-polarised): 3.1 min (378 k-points) and 12 min (768 k-points) on 16 vCPUs."]}}